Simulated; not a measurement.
{"series": "Ions by the loss of O from AsO(OH)ₙ, in the gas", "what_changes": "the number of OH ligands, n", "about": "These values are gathered from the members' own records, and the series may have further members that aren't given here. A pair of members is compared in the methods that have both. The methods disagree on it if two put it in opposite orders, each by more than any stated margin, and it's otherwise too close to tell if one is within that margin. Signs are counted likewise. A percentage is null where the mean size is within the margin. Agreement between methods doesn't show that they're right.", "quantities": [{"quantity": "the threshold at 0 K of dissociative attachment, with the electron on what is lost, in eV", "methods_and_checks": ["A threshold is the least energy that an electron has to bring for the parts at rest, with no barrier or resonance calculated, and a negative one means that the step gives out energy. Single points in PySCF, in a triple-zeta basis with diffuse functions (quadruple zeta for CCSD(T)), on ωB97X-D3(BJ) structures, with a shared spin–orbit shift and, unless the value is vertical, zero-point energy. A member may never have been made. Each ion has the lowest form that any start reached. Other isomers weren't searched for, and may lie lower. Thresholds of attachment aren't checked against measurements."], "members": [{"member": "e⁻ + AsO → As + O⁻", "ωB97M-V": 3.39, "PBE0-D3(BJ)": 3.36, "r²SCAN-D4": 3.47, "B2GP-PLYP-D3(BJ)": 3.54, "CCSD(T)": 3.44}, {"member": "e⁻ + AsO(OH) → As(OH) + O⁻", "ωB97M-V": 4.09, "PBE0-D3(BJ)": 4.03, "r²SCAN-D4": 4.12, "B2GP-PLYP-D3(BJ)": 4.23, "CCSD(T)": 4.26}, {"member": "e⁻ + AsO(OH)2 → As(OH)2 + O⁻", "ωB97M-V": 2.05, "PBE0-D3(BJ)": 2.2, "r²SCAN-D4": 2.32, "B2GP-PLYP-D3(BJ)": 2.1, "CCSD(T)": 2.25}], "agreement": {"margin": 0.05, "all methods": {"on_each_member's_sign": {"agree": 3, "disagree": 0}, "on_each_pair's_order": {"agree": 3, "disagree": 0}}, "PBE0-D3(BJ) against ωB97M-V": {"on_each_member's_sign": {"agree": 3, "disagree": 0}, "on_each_pair's_order": {"agree": 3, "disagree": 0}, "mean_difference": 0.02, "mean_absolute_difference_as_percent_of_the_mean_size": 2.5, "mean_absolute_difference_in_changes_between_members_as_percent_of_their_mean_size": 10.3}, "r²SCAN-D4 against ωB97M-V": {"on_each_member's_sign": {"agree": 3, "disagree": 0}, "on_each_pair's_order": {"agree": 3, "disagree": 0}, "mean_difference": 0.127, "mean_absolute_difference_as_percent_of_the_mean_size": 4.0, "mean_absolute_difference_in_changes_between_members_as_percent_of_their_mean_size": 11.8}, "B2GP-PLYP-D3(BJ) against ωB97M-V": {"on_each_member's_sign": {"agree": 3, "disagree": 0}, "on_each_pair's_order": {"agree": 3, "disagree": 0}, "mean_difference": 0.113, "mean_absolute_difference_as_percent_of_the_mean_size": 3.6, "mean_absolute_difference_in_changes_between_members_as_percent_of_their_mean_size": 4.9}, "CCSD(T) against ωB97M-V": {"on_each_member's_sign": {"agree": 3, "disagree": 0}, "on_each_pair's_order": {"agree": 3, "disagree": 0}, "mean_difference": 0.14, "mean_absolute_difference_as_percent_of_the_mean_size": 4.4, "mean_absolute_difference_in_changes_between_members_as_percent_of_their_mean_size": 7.4}}}, {"quantity": "the threshold at 0 K of dissociative ionisation, in eV", "methods_and_checks": ["A threshold is the least energy that an electron has to bring for the parts at rest, with no barrier or resonance calculated, and a negative one means that the step gives out energy. Single points in PySCF, in a triple-zeta basis with diffuse functions (quadruple zeta for CCSD(T)), on ωB97X-D3(BJ) structures, with a shared spin–orbit shift and, unless the value is vertical, zero-point energy. A member may never have been made. Each ion has the lowest form that any start reached. Other isomers weren't searched for, and may lie lower. The check that follows covers only the members that are marked as within it. On 16 measured thresholds of dissociative ionisation (of halomethanes, three hydrides and three carbonyls), ωB97M-V is off by a mean of 0.25 eV (2.1%), which passes the limit of 3% that was set beforehand, as do its trends."], "members": [{"member": "e⁻ + AsO → As⁺ + O + 2 e⁻", "note": "One determinant may give only part of the spin–orbit lowering of the free As⁺, so thresholds that produce it may be too high.", "ωB97M-V": 14.47, "PBE0-D3(BJ)": 14.55, "r²SCAN-D4": 14.93, "B2GP-PLYP-D3(BJ)": 14.59, "CCSD(T)": 14.63}, {"member": "e⁻ + AsO(OH) → As(OH)⁺ + O + 2 e⁻", "ωB97M-V": 13.89, "PBE0-D3(BJ)": 13.87, "r²SCAN-D4": 14.14, "B2GP-PLYP-D3(BJ)": 13.97, "CCSD(T)": 14.07}, {"member": "e⁻ + AsO(OH)2 → As(OH)2⁺ + O + 2 e⁻", "ωB97M-V": 10.98, "PBE0-D3(BJ)": 11.13, "r²SCAN-D4": 11.36, "B2GP-PLYP-D3(BJ)": 10.94, "CCSD(T)": 11.12}], "agreement": {"margin": 0.05, "all methods": {"on_each_member's_sign": {"agree": 3, "disagree": 0}, "on_each_pair's_order": {"agree": 3, "disagree": 0}}, "PBE0-D3(BJ) against ωB97M-V": {"on_each_member's_sign": {"agree": 3, "disagree": 0}, "on_each_pair's_order": {"agree": 3, "disagree": 0}, "mean_difference": 0.07, "mean_absolute_difference_as_percent_of_the_mean_size": 0.6, "mean_absolute_difference_in_changes_between_members_as_percent_of_their_mean_size": 4.9}, "r²SCAN-D4 against ωB97M-V": {"on_each_member's_sign": {"agree": 3, "disagree": 0}, "on_each_pair's_order": {"agree": 3, "disagree": 0}, "mean_difference": 0.363, "mean_absolute_difference_as_percent_of_the_mean_size": 2.8, "mean_absolute_difference_in_changes_between_members_as_percent_of_their_mean_size": 6.0}, "B2GP-PLYP-D3(BJ) against ωB97M-V": {"on_each_member's_sign": {"agree": 3, "disagree": 0}, "on_each_pair's_order": {"agree": 3, "disagree": 0}, "mean_difference": 0.0533, "mean_absolute_difference_as_percent_of_the_mean_size": 0.6, "mean_absolute_difference_in_changes_between_members_as_percent_of_their_mean_size": 4.6}, "CCSD(T) against ωB97M-V": {"on_each_member's_sign": {"agree": 3, "disagree": 0}, "on_each_pair's_order": {"agree": 3, "disagree": 0}, "mean_difference": 0.16, "mean_absolute_difference_as_percent_of_the_mean_size": 1.2, "mean_absolute_difference_in_changes_between_members_as_percent_of_their_mean_size": 1.1}}}, {"quantity": "the threshold at 0 K of dissociative attachment, with the electron on what remains, in eV", "methods_and_checks": ["A threshold is the least energy that an electron has to bring for the parts at rest, with no barrier or resonance calculated, and a negative one means that the step gives out energy. Single points in PySCF, in a triple-zeta basis with diffuse functions (quadruple zeta for CCSD(T)), on ωB97X-D3(BJ) structures, with a shared spin–orbit shift and, unless the value is vertical, zero-point energy. A member may never have been made. Each ion has the lowest form that any start reached. Other isomers weren't searched for, and may lie lower. Thresholds of attachment aren't checked against measurements."], "members": [{"member": "e⁻ + AsO → As⁻ + O", "ωB97M-V": 4.06, "PBE0-D3(BJ)": 3.94, "r²SCAN-D4": 4.11, "B2GP-PLYP-D3(BJ)": 4.2, "CCSD(T)": 4.12}, {"member": "e⁻ + AsO(OH) → As(OH)⁻ + O", "ωB97M-V": 4.76, "PBE0-D3(BJ)": 4.64, "r²SCAN-D4": 4.85, "B2GP-PLYP-D3(BJ)": 4.88, "CCSD(T)": 4.86}, {"member": "e⁻ + AsO(OH)2 → As(OH)2⁻ + O", "ωB97M-V": 2.74, "PBE0-D3(BJ)": 2.86, "r²SCAN-D4": 3.13, "B2GP-PLYP-D3(BJ)": 2.75, "CCSD(T)": 2.82}], "agreement": {"margin": 0.05, "all methods": {"on_each_member's_sign": {"agree": 3, "disagree": 0}, "on_each_pair's_order": {"agree": 3, "disagree": 0}}, "PBE0-D3(BJ) against ωB97M-V": {"on_each_member's_sign": {"agree": 3, "disagree": 0}, "on_each_pair's_order": {"agree": 3, "disagree": 0}, "mean_difference": -0.04, "mean_absolute_difference_as_percent_of_the_mean_size": 3.1, "mean_absolute_difference_in_changes_between_members_as_percent_of_their_mean_size": 11.9}, "r²SCAN-D4 against ωB97M-V": {"on_each_member's_sign": {"agree": 3, "disagree": 0}, "on_each_pair's_order": {"agree": 3, "disagree": 0}, "mean_difference": 0.177, "mean_absolute_difference_as_percent_of_the_mean_size": 4.6, "mean_absolute_difference_in_changes_between_members_as_percent_of_their_mean_size": 16.8}, "B2GP-PLYP-D3(BJ) against ωB97M-V": {"on_each_member's_sign": {"agree": 3, "disagree": 0}, "on_each_pair's_order": {"agree": 3, "disagree": 0}, "mean_difference": 0.09, "mean_absolute_difference_as_percent_of_the_mean_size": 2.3, "mean_absolute_difference_in_changes_between_members_as_percent_of_their_mean_size": 6.4}, "CCSD(T) against ωB97M-V": {"on_each_member's_sign": {"agree": 3, "disagree": 0}, "on_each_pair's_order": {"agree": 3, "disagree": 0}, "mean_difference": 0.08, "mean_absolute_difference_as_percent_of_the_mean_size": 2.1, "mean_absolute_difference_in_changes_between_members_as_percent_of_their_mean_size": 2.0}}}]}